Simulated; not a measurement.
{"formula": "Gd2MoO6", "space_group": "C2/c", "property": "effective masses", "method": {"name": "r²SCAN without spin–orbit coupling or phonons, as the bare bands' conductivity masses, averaged over each edge's carriers at 300 K", "program": "The DFT code and BoltzTraP2 26.3.1", "known_error": "We have no test on magnets or on bands as narrow as its electrons', whose masses depend strongly on the functional, and whose real carriers often hop as small polarons."}, "notes": ["A carrier's mass is the harmonic mean over directions.", "The distance to the next band is the least at one k-point, among the states within 0.1 eV of the edge.", "Spin–orbit coupling on its heavy atoms can change the masses markedly.", "The moments are held in their order, which a real crystal may have lost at 300 K. Another order, even of nearly the same energy, can halve or double a heavy mass.", "Values are capped at 50 mₑ. A heavier mass is only rough, and the interpolation's noise can make it far too light.", "Coordinates of k are in the reciprocal axes of the conventional cell.", "The remaining notes are on the crystal's structure and ground state.", "The gap in r²SCAN is typically 20 to 30% too narrow, by our tests.", "r²SCAN can choose the wrong magnetic order, or give one to a crystal that really has none."], "caution": "The crystal's structure or ground state is in some doubt; see the notes after the results.", "structure": {"cell": {"a": 16.543, "b": 11.182, "c": 5.421, "beta": 108.27}, "sites": [["Gd", "4e", 0, 0.1097, 0.25], ["Gd", "4e", 0, 0.6349, 0.25], ["Gd", "8f", 0.1689, 0.1166, 0.881], ["Mo", "8f", 0.1544, 0.3588, 0.4395], ["O", "8f", 0.073, 0.2367, 0.5862], ["O", "8f", 0.0808, 0.4668, 0.4848], ["O", "8f", 0.092, 0.0175, 0.0795], ["O", "8f", 0.1063, 0.2794, 0.1385], ["O", "8f", 0.2276, 0.2971, 0.7359], ["O", "8f", 0.2337, 0.4469, 0.3618]], "relaxed_in": "r²SCAN", "starting_structure": "a calculated one from the Materials Project"}, "values": {"electron_mass_mₑ": 12, "electron_masses_by_direction_mₑ": {"at 5° from c": 5.6, "at 5° from the normal to the bc plane": 28, "along b": 39}, "electron_density_of_states_mass_mₑ": 11, "effective_density_of_conduction_states_at_300_K_per_cm3": 9.2e+20, "conduction_bottom_at": "zone-boundary point k = (1, 0, 0)", "distance_to_the_next_conduction_band_of_its_spin_eV": 0.01, "hole_mass_mₑ": 2.8, "hole_masses_by_direction_mₑ": {"along c": 0.94, "normal to the bc plane": "over 50", "along b": "over 50"}, "hole_density_of_states_mass_mₑ": 6.4, "effective_density_of_valence_states_at_300_K_per_cm3": 4.1e+20, "valence_top_at": "Γ", "distance_to_the_next_valence_band_of_its_spin_eV": 0.13}, "ground_state": {"method": "r²SCAN", "program": "dft", "energy_above_hull_meV_per_atom": 0, "magnetic_order": "antiferromagnetic", "kind_of_order_is_decided_in_this_method": false}, "notes_on_the_results": {"notes": ["The valence band comes within 0.02 eV of its top at the zone-boundary point k = (1, 0, 0) too.", "Holes, whose edge lies at Γ: 0.94 mₑ along c, 190 normal to the bc plane and 280 along b, with a harmonic mean of 2.80. Their band comes within 0.02 eV of that edge at the zone-boundary point k = (1, 0, 0), where the gap counts as direct. Their density-of-states mass, with all bands and valleys, is 6.43 mₑ. At the edge's own wavevector, the next band of its spin lies 0.16 eV lower. Among the states within 0.1 eV of the edge, that vertical distance falls to about 0.13 eV.", "The remaining notes are on the crystal's structure and ground state.", "The magnetic order is undecided, since the lowest states are too close to rank with confidence."]}, "run_times": {"this_property": ["r²SCAN single point with band energies, 9 runs (36 atoms, 105 k-points, spin-polarised): from 3.3 min (bands at 37 k-points) to 12 min (bands at 129 k-points) on 16 vCPUs, summing to 59 min.", "BoltzTraP2, band interpolation and Boltzmann transport (36 atoms, 18 bands, 512 irreducible k-points): 8 s on 4 vCPUs (AMD EPYC).", "Together these used 16 vCPU-hours."]}}